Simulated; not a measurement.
{"formula": "Ba2LaPaS6", "space_group": "P2_1/c", "property": "Bader charges", "method": {"name": "r²SCAN+rVV10, with Bader's analysis of the density", "program": "our DFT code", "known_error": "In our tests on over 100 crystals, our DFT code's and VASP's mean charges of an element differed by 0.01 e in the median, and by about 0.3 e at most, in perchlorates, where our DFT code's match a calculation with all the electrons."}, "notes": ["A Bader charge is not an oxidation state: in a salt it's usually smaller, and in an alloy it also counts how the atoms share the space.", "Our own script averages the atoms' charges, and gives any maximum of the density on a bond between two like atoms of a non-metal or metalloid to those atoms.", "The values leave out spin–orbit coupling.", "The remaining notes are on the crystal's structure and ground state.", "Few compounds of Pa have been made, so a missing competing phase is likelier than usual.", "The gap in r²SCAN+rVV10 is typically 20 to 30% too narrow, by our tests.", "With spin–orbit coupling a gap in r²SCAN+rVV10 is usually too narrow, so it needn't be nearer the real one than the gap without."], "structure": {"cell": {"a": 7.258, "b": 7.633, "c": 12.734, "beta": 124.66}, "sites": [["Ba", "4e", 0.2701, 0.0684, 0.7497], ["La", "2a", 0, 0, 0], ["Pa", "2d", 0.5, 0, 0.5], ["S", "4e", 0.159, 0.0305, 0.2602], ["S", "4e", 0.2567, 0.6888, 0.0508], ["S", "4e", 0.3698, 0.2095, 0.0547]], "relaxed_in": "r²SCAN+rVV10", "starting_structure": "a calculated one from the Alexandria database"}, "values": {"mean_charges_e": {"Ba": 1.53, "La": 1.92, "Pa": 2.37, "S": -1.22}, "mean_basin_volumes_Å3": {"Ba": 27.7, "La": 20.9, "Pa": 18.4, "S": 32.6}}, "ground_state": {"method": "r²SCAN+rVV10", "program": "our DFT code", "energy_above_hull_meV_per_atom": 0, "magnetic_order": "none"}, "run_times": {"this_property": ["Our DFT code, r²SCAN+rVV10 single point with Bader charges (20 atoms, 72 k-points): 25 s on 16 vCPUs (AMD EPYC)."]}}